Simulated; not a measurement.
{"film": "NbSi2", "face": "NbSi₂(10-12)", "precursor": "NbI5", "co_reactants": ["SiH3CH3"], "about": "A calculated cycle of thermal atomic layer deposition (ALD), in growth on one face of the film itself, so it says nothing of nucleation on another material. Its values are calculated, and use a measurement only where they say so. The precursor and the process may never have been tried, and volatility wasn't calculated. * marks an adsorbed species, (g) a gas and (s) a solid. Formulas show which atoms are joined, and no multiple bonds.", "caveat": "In rev-vdW-DF2's tests of this slab with Cl, CO and an adatom, a finer k-mesh than the energies' moved an energy of adsorption by up to 0.006 eV (0.5%), a wider cell (where the site was the same) by 0.01 eV (1.0%), and more held layers by 0.03 eV (2.5%), where the percentages are of those energies' mean size.", "series": ["Thermal ALD on NbSi₂(10-12) with SiH3CH3, in which the metal's precursor changes", "Thermal ALD on NbSi₂(10-12) from NbI5, in which the co-reactant changes", "Thermal ALD from NbI5 and SiH3CH3, in which the film or its face changes"], "conditions": "NbI5 at 10 Pa for 2 s, then SiH3CH3 at 100 Pa for 10 s, each followed by 5 s in vacuum.", "method": {"slab": "The slab was cut from the crystal at rev-vdW-DF2's lattice (a = 4.810, c = 6.607 Å), and is 7.6 Å thick, with its lowest 52% of atoms held and Si outermost. In rev-vdW-DF2 it had the lowest surface energy, by only 1 to 3%, of 24 endings of 6 low-index faces that aren't polar, each in its smallest cell, at chemical potentials midway between those of the film's equilibria with its two neighbouring solids.", "dft": "Plane-wave PAW DFT in our DFT code. Each adsorbed fragment and each step was calculated alone on a slab about 11 to 14 Å wide. Learned potentials proposed poses and paths, and rev-vdW-DF2 gave the structures and the adsorbates' harmonic vibrations. r²SCAN+rVV10, optB88-vdW and RPBE are single points on those. optB88-vdW is close kin to rev-vdW-DF2, so their agreement shows little. RPBE has no dispersion, and can leave a molecule unbound on those structures, which acts as a false barrier to its landing, so its kinetics means little for bulky precursors.", "network": "The steps were listed by rule: the loss of each ligand, the scissions of small fragments, chosen transfers of H and of ligands, and the ways to volatile products. A step outside that list may be faster. A metal complex or silane that any of our cycles doses is taken only in the pose in which it lands, even where a step makes it on the face. Some have a form that is lower by 0.2 to about 2 eV, so such a step can be far too slow. No step here joins C* to C2*, which can matter. ", "rates": "Harmonic transition-state theory, on the adsorbates' own modes less a saddle's lowest, with those under 50 cm⁻¹ raised to that, and ideal gases with their full entropy. There's no tunnelling, and equivalent paths count once. Diffusion and a molecule's landing in its adsorbed state are assumed to have no barrier. An atom joins or leaves a solid, with no barrier, as a bare adatom. On a flat face a lone one usually lies well above the solid, so the last ligand may leave more easily at a real step or island. A metal atom can also do so with one of the face's O, as at a kink, and in a further run with one halogen. Either can give etching, which may or may not be real. Where DFT's layers of a compound film's own elements, or of Al or Zn, gather into islands, atoms also pass straight between those and the solids, which can speed etching as well as growth, though a step's values are a lone adatom's. Other atoms first have to leave theirs.", "simulation": "Our own mean-field rate equations, with 15 sites a nm² and nothing fitted to measurements, ran from the clean face for up to 100 cycles. Residues can go on building up for thousands, so even a growth that isn't marked as still changing may later fall, or stop. By-products never return, one with a metal, Si or B but no C or H leaves no faster than its vapour pressure in that functional allows (where it isn't also a reactant, and the calculated solids and 100 Pa of O2 can make it up; RPBE's is often many powers of ten above the others', and can give false etching), and the face keeps its structure. In a cycle, residues stay on top and block the face, and a solid that their chemical potentials favour is only noted. The precursor was also run by itself, on the steps that all its cycles on this face share, and once more with its metal's carbides, nitrides, oxides and phosphides free to grow and one atomic layer of the film within reach. Any carbon of its own can also become graphite, with no barrier, in a third such run, and in no other. In those three its own O, and its N except on a nitride, are crowded as its other fragments are. No other solid has a surface of its own, so the model can miss the growth of an oxide that ends a real window. The cycles ended sooner only where they repeated exactly, or were very slow to integrate. Any others are marked as still changing if their deposit varied by over 5% plus 0.005 atoms a nm² in the last 30, unless they swing. A swing's mean can depend on the time steps. The metal and each calculated compound of the film's two elements can grow, with no barrier to nucleation or to mixing, though a bare metal atom reaches a compound only through its pure solid, and one atomic layer of the earlier film can react in each cycle, or in the whole of a reactant's run by itself. Many windows rest on that depth. Si or B that nothing takes up stays adsorbed, so its dose limits itself by assumption. Bare foreign adatoms that are under 1e-20 a site name no solid, unless the face also holds islands of them, or bare carbon chains.", "crowding": "A fragment's binding weakens as in DFT's layers of it, or of one with the same two or more atoms other than H, and steeply beyond the densest, which a small cell can make too sharp for a large ligand. Any other, and NH3, is raised by the layer's spreading pressure times its van der Waals footprint, and if it's volatile by at most its binding. Any attraction in DFT's layers is left out, unless single atoms gather into islands. A gas with a calculated vapour pressure counts as volatile above 1e-4 Pa, a sharp switch that can itself start or stop the growth. Only this cycle's own layers lend their curves, so another cycle on this face may crowd the same fragment differently. A molecule that may lie on top of the layer takes almost no room, so one that evaporates slowly can pile up past a layer. A metal complex's saddle is raised as its reactants are, and any other by the mean of its two sides. There are no hydrogen bonds between unlike species, so NH3 and H2O are hindered too much. In 5678 of our rev-vdW-DF2 calculations of a fragment or a saddle in a layer of another, made after this rule was chosen, the mean rise was 0.52 eV, and 0.80 eV by this rule, whose mean error was 0.50 eV (77% of the rises' mean size). 40% of those layers were of O, CO, Cl or F, and 75% on pure metals. A full layer can jam, since a step's products need their whole size in it, which can give a false lack of growth. Growth can be very sensitive to those sizes: making one residue 7% smaller cut one cycle's a hundredfold, and giving fragments that differ only in H their own sizes, in place of one, moved some onsets by over 200 K, in several functionals alike. The model also assumes that H crowds only H, that bare metal atoms crowd only each other, that a co-reactant's own O, N, halogen, Si, B, Al or Zn species crowd only each other (but for O beside a halide or oxide precursor), and that all the rest crowd each other. In DFT's layers those groups do crowd each other. The assumption stands in for a real layer's defects and for reactions on top of it, so the groups' amounts can add up to more than a real face holds. One further run has a single group."}, "checks_against_measurements": ["This model missed our pass mark against published processes (70% of each outcome right, and temperatures within 50 K, better than guessing their median and 75% in order). So did an earlier version, whose cases guided its changes. It ran at its own doses, on flat faces, and is fitted to no case, but wasn't built blind to any. Growth counted, self-limited or not, at any temperature that the paper tried, unless one foreign solid stayed favoured. The figures are rev-vdW-DF2's. Its new cases are too few for a pass. Of 6 processes that grew the metal, it grew it in 3, but all of those are just old cases with one more dose. In 6 that grew an oxide or a nitride, it grew no metal, but nothing else either. For 7 precursors, its temperatures of decomposition were a mean 219 K from the published ones (42% of the absolute temperature; +162 K with its sign), or 120 K (23%; +40 K) if their carbon can become graphite, against 85 K for guessing their median. Many of the published ones are only upper bounds, and one is disputed. On the old cases, which are no test of the changes, it grew the metal in 19 of the 24 that did (RPBE in 4, and rev-vdW-DF2 in 2 if every adsorbate crowds every other), and wrongly in 3 of the 11 that didn't. It was off by 78 K (16%; +58 K) in 18 lowest reported temperatures of growth, against 47 K for guessing, and by 267 K (50%; +255 K) in 8 of decomposition, or 126 K (24%; +37 K) with graphite, against 86 K. Temperatures outside 50 to 650 °C count as those ends, and without graphite 9 of the 15 precursors didn't decompose below 650 °C. Most of the processes that grew the metal burn the ligands of Ru, Rh or Ir, and none confirms the model's growth from a chloride, or of a silicide or an aluminide.", "Against the tabulated enthalpies of 26 whole reactions of 12 precursors (halides, carbonyls and RuO₄), for each molecule of precursor, the mean absolute error was 1.57 eV (47% of the mean size) in rev-vdW-DF2, 1.59 (47%) in r²SCAN+rVV10, 1.94 (57%) in optB88-vdW and 1.76 (52%) in RPBE. Every one was too far uphill in every method, so the methods' spread doesn't show this error. VASP repeated three of them in all but RPBE, and was a further 0.05 to 0.36 eV uphill (2% to 13% of the error). In rev-vdW-DF2, 93 differences between them of over 0.3 eV (5.1 on average) were 15% off, and 95% had the right sign. So rev-vdW-DF2 missed our pass mark (0.5 eV and 15%). For 3 that burn two precursors' ligands, the mean absolute error was 5.53 eV (8.9% of the mean size) in rev-vdW-DF2, 4.46 (7.1%) in r²SCAN+rVV10, 5.67 (9.1%) in optB88-vdW and 4.88 (7.8%) in RPBE. So rev-vdW-DF2 missed our pass mark (the same).", "Against 15 barriers of small molecules on Ru, Rh, Ir and NiAl, derived from measurements (three are those of functionals that match molecular beams, one of them RPBE), the mean absolute error was 0.41 eV (46% of the mean size) in rev-vdW-DF2, 0.50 (55%) in r²SCAN+rVV10, 0.35 (39%) in optB88-vdW and 0.16 (18%) in RPBE. On average rev-vdW-DF2 put the 7 from the gas 0.56 eV (77%) too low, the 5 splittings on the surface 0.29 eV (31%) too low and the 3 recombinations 0.28 eV (22%) too high. In rev-vdW-DF2, 29 differences between them of over 0.2 eV (0.87 on average) were 58% off, and 86% had the right sign. So rev-vdW-DF2 missed our pass mark (0.2 eV and 25%, with differences under 50% off and 85% right in sign). RPBE met it. Trends between faces are barely tested. No measured case had a halogen, a precursor or a large ligand, or was on Mo or a silicide.", "Against 9 binding energies of H, O and small molecules on Ru, Rh and Ir, derived from measurements, the mean absolute error was 0.33 eV (29% of the mean size) in rev-vdW-DF2, 0.49 (43%) in r²SCAN+rVV10, 0.33 (29%) in optB88-vdW and 0.29 (25%) in RPBE. In rev-vdW-DF2, all of them were too strong. RPBE's error is mostly that of NH₃ and two alkanes, which it binds too weakly or not at all. In rev-vdW-DF2, 7 differences between them of over 0.2 eV (0.61 on average) were 25% off, and 100% had the right sign. So rev-vdW-DF2 missed our pass mark (0.2 eV and 25%, with differences under 50% off and 85% right in sign). Trends between faces are barely tested. No measured case had a halogen, a precursor or a large ligand, or was on Mo or a compound."], "this_network": {"fragments": 49, "steps": {"with a saddle": 70, "with no saddle on their lowest proposed path": 2, "with an estimated top": 3}, "layers": 11}, "how_steps_are_given": "Each functional's list is the reaction energy and the barrier (electronic, in eV), and log10 of the rate constant per second at 200, 300 and 400 °C. All are for the bare face, and count from reactants that lie apart, so crowding changes them. A rate is the constant times each reactant's coverage, and a landing's is for one site at its dose's pressure. The bonds and the prefactor are rev-vdW-DF2's, and the prefactor goes with the electronic barrier at 300 °C. The lists of fastest steps rank only scissions, chosen transfers and desorption, and not additions or most other reverse steps, which may be faster.", "cycle": {"simulation": "rev-vdW-DF2's at 400 °C", "outcome": "etching, with solid C favoured; a dose converts or removes nearly all of the main solid within reach, so the amounts may depend on that assumed depth", "route": "A closed route for one unit of film, which doesn't run at any useful rate. It's pieced together from the commonest steps in any of that simulation's cycles, with a preference for taking up a co-reactant and for ordinary by-products.", "net": {"reaction": "NbI5(g) + 13/4 SiH3CH3(g) → NbSi2(s) + 5/4 SiI4(g) + 13/8 C2H6(g) + 39/8 H2(g)", "electronic energy, and free energy at 200, 300 and 400 °C with each gas at 1 bar, in eV": {"rev-vdW-DF2": [-1.71, -3.32, -3.63, -3.95], "r²SCAN+rVV10": [-1.5, -3.12, -3.43, -3.74], "optB88-vdW": [-1.05, -2.67, -2.98, -3.29], "RPBE": [-1.15, -2.77, -3.07, -3.39]}, "agreement": "The functionals agree on the sign at 300 °C, where they differ by up to 0.65 eV, or 20% of its mean size.", "by_other_methods": {"about": "Enthalpy at 298 K, partly from measurement. The gases and the solid's free atoms are in each method, in Gaussians, with rev-vdW-DF2's vibrations. The atoms condense by their elements' measured enthalpies of sublimation (CRC Handbook, 2000), and a compound forms from its elements in rev-vdW-DF2. It has no spin–orbit coupling, whose lowering of a heavy atom would put deposition further downhill. No rate or simulation uses it. Against the tabulated enthalpies of 12 reductions of gaseous halides and oxides by H₂, the mean absolute error was 0.46 eV (20% of the mean size) in ωB97M-V, 0.55 (23%) in ωB97M(2) and 0.35 (15%) in CCSD(T). So ωB97M-V missed our pass mark (0.5 eV and 15%). On the 26 reactions by which the slabs' methods were checked, the mean absolute error was 0.72 eV (21% of the mean size) in ωB97M-V, 0.85 (25%) in ωB97M(2) and 0.32 (9.4%) in CCSD(T). On the 3 that burn ligands, the mean absolute error was 1.68 eV (2.7% of the mean size) in ωB97M-V, 1.68 (2.7%) in ωB97M(2) and 0.32 (2.1%) in CCSD(T) (on the 1 that gave a value). No scored case had Rh or Ir.", "enthalpy_at_25_°C_eV": {"CCSD(T)": -2.46, "ωB97M-V": -2.94, "ωB97M(2)": -2.14}}}, "doses": [{"dose": "NbI5", "sum": "NbI5(g) + 13/4 Si* → NbSi2(s) + 5/4 SiI4(g)", "steps": [{"step": "NbI5(g) → NbI5*", "rev-vdW-DF2": [-3.54, 0.0, 3.5, 3.4, 3.4], "r²SCAN+rVV10": [-3.62, 0.0, 3.5, 3.4, 3.4], "optB88-vdW": [-3.32, 0.0, 3.5, 3.4, 3.4], "RPBE": [-1.53, 0.0, 3.5, 3.4, 3.4]}, {"step": "NbI5* → NbI4* + I*, with no saddle by assumption", "note": "Many starts of NbI5* fell apart as they relaxed on the learned potential PET-MAD, so the simulation lets it split and rejoin with no saddle, beside any path that has one. DFT didn't test that.", "reaction_energy_eV": {"rev-vdW-DF2": -1.44, "r²SCAN+rVV10": -1.86, "optB88-vdW": -1.37, "RPBE": -1.25}}, {"step": "NbI4* → NbI3* + I*", "rev-vdW-DF2": [-0.39, 0.19, 10.5, 10.8, 11.1], "r²SCAN+rVV10": [-0.34, 0.26, 9.7, 10.2, 10.6], "optB88-vdW": [-0.45, 0.19, 10.5, 10.9, 11.1], "RPBE": [-0.63, 0.19, 10.4, 10.8, 11.1], "bonds_at_the_saddle": "Nb–I 3.90 Å", "log10_prefactor": 12.5}, {"step": "NbI3* → NbI2* + I*", "rev-vdW-DF2": [-0.28, 0.22, 10.3, 10.7, 11.0], "r²SCAN+rVV10": [-0.14, 0.41, 8.3, 9.1, 9.6], "optB88-vdW": [-0.19, 0.25, 10.0, 10.5, 10.8], "RPBE": [0.03, 0.17, 10.8, 11.1, 11.3], "bonds_at_the_saddle": "Nb–I 3.44 Å", "log10_prefactor": 12.6}, {"step": "NbI2* → NbI* + I*", "rev-vdW-DF2": [0.16, 0.41, 8.4, 9.2, 9.7], "r²SCAN+rVV10": [0.03, 0.34, 9.2, 9.8, 10.2], "optB88-vdW": [0.14, 0.37, 8.8, 9.5, 10.0], "RPBE": [-0.37, 0.0, 13.0, 13.1, 13.1], "bonds_at_the_saddle": "Nb–I 3.42 Å", "log10_prefactor": 12.8}, {"step": "NbI* → Nb* + I*", "rev-vdW-DF2": [0.63, 0.78, 4.1, 5.5, 6.5], "r²SCAN+rVV10": [0.43, 0.81, 3.8, 5.3, 6.3], "optB88-vdW": [0.68, 0.83, 3.6, 5.1, 6.2], "RPBE": [0.87, 0.96, 2.1, 3.9, 5.2], "bonds_at_the_saddle": "Nb–I 3.80 Å", "log10_prefactor": 12.4}, {"step": "Si* + I* → SiI*", "times": "5/4", "rev-vdW-DF2": [0.25, 0.67, 5.3, 6.6, 7.4], "r²SCAN+rVV10": [0.26, 0.77, 4.2, 5.6, 6.7], "optB88-vdW": [0.29, 0.73, 4.6, 6.0, 7.0], "RPBE": [0.15, 0.71, 4.9, 6.2, 7.1], "bonds_at_the_saddle": "Si–I 2.62 Å", "log10_prefactor": 12.4}, {"step": "SiI* + I* → SiI2*", "times": "5/4", "rev-vdW-DF2": [0.95, 1.02, 2.0, 3.9, 5.3], "r²SCAN+rVV10": [0.89, 1.15, 0.7, 2.8, 4.3], "optB88-vdW": [0.92, 0.96, 2.7, 4.5, 5.8], "RPBE": [0.94, 0.99, 2.4, 4.2, 5.5], "bonds_at_the_saddle": "I–Si 2.88 Å", "log10_prefactor": 12.9}, {"step": "SiI2* + I* → SiI3*", "times": "5/4", "rev-vdW-DF2": [0.62, 0.68, 5.3, 6.6, 7.5], "r²SCAN+rVV10": [0.92, 0.98, 2.1, 4.0, 5.3], "optB88-vdW": [0.49, 0.56, 6.6, 7.7, 8.4], "RPBE": [0.54, 0.63, 5.9, 7.1, 7.9], "bonds_at_the_saddle": "I–Si 3.25 Å", "log10_prefactor": 12.6}, {"step": "SiI3* + I* → SiI4*, with no saddle by assumption", "times": "5/4", "note": "Many starts of SiI4* fell apart as they relaxed on the learned potential PET-MAD, so the simulation lets it split and rejoin with no saddle, beside any path that has one. DFT didn't test that.", "reaction_energy_eV": {"rev-vdW-DF2": 1.67, "r²SCAN+rVV10": 1.73, "optB88-vdW": 1.58, "RPBE": 1.37}}, {"step": "SiI4* → SiI4(g)", "times": "5/4", "rev-vdW-DF2": [0.94, 0.94, 7.5, 9.0, 10.1], "r²SCAN+rVV10": [0.85, 0.85, 8.4, 9.8, 10.7], "optB88-vdW": [0.99, 0.99, 7.0, 8.6, 9.7], "RPBE": [-0.3, 0.0, 13.0, 13.1, 13.1], "log10_prefactor": 17.3}, {"step": "Nb* → Nb(s)", "reaction_energy_eV": {"rev-vdW-DF2": -0.3, "r²SCAN+rVV10": 0.05, "optB88-vdW": -0.34, "RPBE": -0.16}}, {"step": "1/2 Nb(s) + Si* → 1/2 NbSi2(s)", "times": "2", "reaction_energy_eV": {"rev-vdW-DF2": -0.68, "r²SCAN+rVV10": -0.78, "optB88-vdW": -0.56, "RPBE": -0.66}}]}, {"dose": "SiH3CH3", "sum": "13/4 SiH3CH3(g) → 13/8 C2H6(g) + 39/8 H2(g) + 13/4 Si*", "steps": [{"step": "SiH3CH3(g) → SiH3CH3*", "times": "13/4", "rev-vdW-DF2": [-0.85, 0.0, 5.1, 5.0, 5.0], "r²SCAN+rVV10": [-0.91, 0.0, 5.1, 5.0, 5.0], "optB88-vdW": [-0.7, 0.0, 5.1, 5.0, 5.0], "RPBE": [-0.1, 0.0, 2.2, 2.1, 2.1]}, {"step": "SiH3CH3* → SiH2CH3* + H*", "times": "13/4", "rev-vdW-DF2": [-0.69, 0.03, 13.0, 13.1, 13.1], "r²SCAN+rVV10": [-0.78, 0.03, 13.0, 13.1, 13.1], "optB88-vdW": [-0.6, 0.05, 12.9, 13.0, 13.0], "RPBE": [-0.62, 0.04, 13.0, 13.1, 13.1], "bonds_at_the_saddle": "Si–H 1.96 Å", "log10_prefactor": 13.3}, {"step": "SiH2CH3* → SiHCH3* + H*", "times": "13/4", "note": "In DFT further bonds parted beyond its top.", "rev-vdW-DF2": [-0.34, 0.06, 13.0, 13.0, 13.0], "r²SCAN+rVV10": [-0.39, 0.05, 13.0, 13.1, 13.1], "optB88-vdW": [-0.35, 0.08, 12.7, 12.8, 12.9], "RPBE": [-0.33, 0.06, 13.0, 13.0, 13.0], "bonds_at_the_saddle": "Si–H 2.02 Å", "log10_prefactor": 13.5}, {"step": "SiHCH3* → SiCH3* + H*", "times": "13/4", "rev-vdW-DF2": [-0.36, 0.03, 13.0, 13.1, 13.1], "r²SCAN+rVV10": [-0.43, 0.03, 13.0, 13.1, 13.1], "optB88-vdW": [-0.35, 0.06, 12.8, 12.9, 12.9], "RPBE": [-0.35, 0.03, 13.0, 13.1, 13.1], "bonds_at_the_saddle": "Si–H 1.97 Å", "log10_prefactor": 13.4}, {"step": "SiCH3* → CH3* + Si*", "times": "13/4", "rev-vdW-DF2": [0.23, 1.68, -5.0, -1.9, 0.2], "r²SCAN+rVV10": [0.21, 1.79, -6.2, -2.9, -0.6], "optB88-vdW": [0.18, 1.69, -5.1, -2.0, 0.2], "RPBE": [0.33, 1.82, -6.5, -3.2, -0.9], "bonds_at_the_saddle": "C–Si 2.63 Å", "log10_prefactor": 12.8}, {"step": "CH3* → CH2* + H*", "times": "13/4", "rev-vdW-DF2": [0.09, 0.91, 4.4, 5.9, 6.9], "r²SCAN+rVV10": [0.06, 0.94, 4.1, 5.6, 6.7], "optB88-vdW": [0.11, 0.94, 4.1, 5.6, 6.7], "RPBE": [0.25, 0.93, 4.2, 5.7, 6.7], "bonds_at_the_saddle": "C–H 1.76 Å", "log10_prefactor": 13.9}, {"step": "CH2* → CH* + H*", "times": "13/8", "rev-vdW-DF2": [-0.16, 0.54, 8.4, 9.2, 9.8], "r²SCAN+rVV10": [-0.18, 0.64, 7.4, 8.4, 9.1], "optB88-vdW": [-0.17, 0.58, 8.0, 8.9, 9.5], "RPBE": [-0.1, 0.6, 7.8, 8.7, 9.4], "bonds_at_the_saddle": "C–H 1.62 Å", "log10_prefactor": 14.0}, {"step": "CH2* + CH* → CH2CH*", "times": "13/8", "rev-vdW-DF2": [0.3, 1.07, 1.7, 3.7, 5.1], "r²SCAN+rVV10": [0.33, 1.26, -0.4, 2.0, 3.7], "optB88-vdW": [0.35, 1.13, 1.1, 3.2, 4.7], "RPBE": [0.14, 1.03, 2.1, 4.0, 5.4], "bonds_at_the_saddle": "C–C 2.01 Å", "log10_prefactor": 13.1}, {"step": "CH2CH* + H* → CH3CH*", "times": "13/8", "rev-vdW-DF2": [0.06, 0.65, 6.2, 7.4, 8.3], "r²SCAN+rVV10": [0.18, 0.71, 5.5, 6.9, 7.8], "optB88-vdW": [-0.01, 0.65, 6.2, 7.4, 8.3], "RPBE": [-0.01, 0.62, 6.4, 7.6, 8.4], "bonds_at_the_saddle": "C–H 1.59 Å", "log10_prefactor": 13.1}, {"step": "CH3CH* + H* → C2H5*", "times": "13/8", "rev-vdW-DF2": [-0.12, 0.7, 5.8, 7.1, 8.0], "r²SCAN+rVV10": [-0.12, 0.7, 5.7, 7.1, 8.0], "optB88-vdW": [-0.13, 0.73, 5.4, 6.8, 7.8], "RPBE": [-0.29, 0.57, 7.1, 8.2, 9.0], "bonds_at_the_saddle": "C–H 1.65 Å", "log10_prefactor": 13.2}, {"step": "C2H5* + H* → C2H6*", "times": "13/8", "rev-vdW-DF2": [0.42, 1.51, -2.5, 0.3, 2.2], "r²SCAN+rVV10": [0.58, 1.68, -4.4, -1.3, 0.9], "optB88-vdW": [0.32, 1.5, -2.4, 0.4, 2.3], "RPBE": [0.01, 1.42, -1.6, 1.0, 2.9], "bonds_at_the_saddle": "C–H 1.70 Å", "log10_prefactor": 13.5}, {"step": "C2H6* → C2H6(g)", "times": "13/8", "rev-vdW-DF2": [0.23, 0.23, 11.8, 12.1, 12.2], "r²SCAN+rVV10": [0.23, 0.23, 11.9, 12.1, 12.2], "optB88-vdW": [0.29, 0.29, 11.2, 11.6, 11.8], "RPBE": [-0.11, 0.0, 13.0, 13.1, 13.1], "log10_prefactor": 14.1}, {"step": "2 H* → H2*", "times": "39/8", "note": "Its top is the highest of several saddles.", "rev-vdW-DF2": [0.68, 1.35, -0.7, 1.9, 3.7], "r²SCAN+rVV10": [0.78, 1.51, -2.5, 0.4, 2.5], "optB88-vdW": [0.68, 1.31, -0.3, 2.2, 4.0], "RPBE": [0.61, 1.27, 0.1, 2.6, 4.3], "bonds_at_the_saddle": "H–H 0.77 Å", "log10_prefactor": 13.7}, {"step": "H2* → H2(g)", "times": "39/8", "rev-vdW-DF2": [0.23, 0.23, 13.0, 13.1, 13.1], "r²SCAN+rVV10": [0.3, 0.3, 12.4, 12.8, 13.1], "optB88-vdW": [0.16, 0.16, 13.0, 13.1, 13.1], "RPBE": [0.02, 0.02, 13.0, 13.1, 13.1], "log10_prefactor": 15.1}]}]}, "competing_reactions": {"fastest_steps_of_each_reactant_and_ligand": {"NbI5*": [{"step": "NbI5* → NbI4* + I*", "note": "In DFT further bonds parted beyond its top.", "rev-vdW-DF2": [-1.44, 0.07, 12.0, 12.1, 12.2], "r²SCAN+rVV10": [-1.86, 0.05, 12.1, 12.2, 12.3], "optB88-vdW": [-1.37, 0.08, 11.8, 12.0, 12.1], "RPBE": [-1.25, 0.29, 9.6, 10.2, 10.5], "bonds_at_the_saddle": "Nb–I 3.54 Å", "log10_prefactor": 12.7}, {"step": "NbI5* + Si* → NbI4* + SiI*", "note": "Its top isn't a converged saddle, but is held where a learned potential's was.", "rev-vdW-DF2": [-1.19, 0.6, 6.4, 7.5, 8.3], "r²SCAN+rVV10": [-1.6, 0.66, 5.7, 7.0, 7.8], "optB88-vdW": [-1.08, 0.6, 6.4, 7.5, 8.3], "RPBE": [-1.1, 0.83, 3.9, 5.5, 6.5], "log10_prefactor": 12.8}, {"step": "NbI5* + SiH3* → NbI4* + SiH3I*", "note": "Its top isn't a converged saddle, but is held where a learned potential's was.", "rev-vdW-DF2": [0.0, 0.83, 4.0, 5.5, 6.6], "r²SCAN+rVV10": [-0.31, 0.84, 3.9, 5.4, 6.5], "optB88-vdW": [-0.02, 0.94, 2.9, 4.6, 5.8], "RPBE": [-0.04, 1.16, 0.5, 2.6, 4.1], "log10_prefactor": 12.8}, {"step": "NbI5* → NbI5(g)", "rev-vdW-DF2": [3.54, 3.54, -18.7, -12.3, -7.9], "r²SCAN+rVV10": [3.62, 3.62, -19.5, -13.0, -8.4], "optB88-vdW": [3.32, 3.32, -16.3, -10.4, -6.2], "RPBE": [1.53, 1.53, 2.8, 5.4, 7.2], "log10_prefactor": 18.8}], "SiH3CH3*": [{"step": "SiH3CH3* → SiH2CH3* + H*", "values": "as above"}, {"step": "SiH3CH3* → SiH3CH3(g)", "rev-vdW-DF2": [0.85, 0.85, 7.8, 9.3, 10.4], "r²SCAN+rVV10": [0.91, 0.91, 7.2, 8.8, 9.9], "optB88-vdW": [0.7, 0.7, 9.4, 10.7, 11.5], "RPBE": [0.1, 0.1, 13.0, 13.1, 13.1], "log10_prefactor": 16.8}, {"step": "SiH3CH3* → SiH3* + CH3*", "rev-vdW-DF2": [-0.4, 1.22, -0.1, 2.1, 3.7], "r²SCAN+rVV10": [-0.5, 1.28, -0.7, 1.6, 3.3], "optB88-vdW": [-0.46, 1.29, -0.8, 1.5, 3.2], "RPBE": [-0.29, 1.31, -1.0, 1.4, 3.0], "bonds_at_the_saddle": "C–Si 2.25 Å", "log10_prefactor": 12.9}]}, "the_precursor_alone": {"about": "One dose and purge of the precursor on the clean face at 400 °C, in rev-vdW-DF2's simulation.", "gases_given_off_less_taken_up_per_nm2": {"NbI4(g)": 940, "NbI5(g)": -940, "I(g)": 870, "SiI4(g)": 10, "I2(g)": 0.17}, "left_on_each_nm2": {"I*": 5.4}, "doubt": "For its gases to leave at 400 °C, the model's crowding has to weaken their binding: NbI4's by at least 1.5 eV. On a real face they may stay, or react in another way.", "one_of_its_routes": "NbI5(g) → NbI4(g) + I(g)", "steps": [{"step": "NbI5(g) → NbI5*", "values": "as above"}, {"step": "NbI5* → NbI4* + I*, with no saddle by assumption", "values": "as above"}, {"step": "NbI4* → NbI4(g)", "rev-vdW-DF2": [4.17, 4.17, -25.0, -17.5, -12.2], "r²SCAN+rVV10": [4.41, 4.41, -27.6, -19.6, -14.0], "optB88-vdW": [3.91, 3.91, -22.3, -15.2, -10.3], "RPBE": [2.09, 2.09, -2.8, 0.8, 3.4], "log10_prefactor": 19.2}, {"step": "I* → I(g)", "rev-vdW-DF2": [2.82, 2.82, -15.5, -10.4, -6.7], "r²SCAN+rVV10": [2.89, 2.89, -16.3, -11.0, -7.3], "optB88-vdW": [2.77, 2.77, -15.0, -9.9, -6.4], "RPBE": [2.25, 2.25, -9.5, -5.4, -2.5], "log10_prefactor": 14.4}]}, "by_thermodynamics": {"about": "Each reactant's most favourable overall reaction by itself or with the film, whatever its rate, among the calculated solids and this network's gases, by rev-vdW-DF2's free energy at 300 °C.", "NbI5": {"reaction": "1.321 NbSi2(s) + NbI5(g) → 0.4643 Nb5Si3(s) + 5/4 SiI4(g)", "electronic energy, and free energy at 200, 300 and 400 °C with each gas at 1 bar, in eV": {"rev-vdW-DF2": [-0.12, -0.29, -0.32, -0.35], "r²SCAN+rVV10": [-0.27, -0.43, -0.46, -0.5], "optB88-vdW": [-0.13, -0.3, -0.33, -0.36], "RPBE": [-0.25, -0.42, -0.45, -0.48]}, "agreement": "The functionals agree on the sign at 300 °C, where they differ by up to 0.14 eV, or 36% of its mean size."}, "SiH3CH3": {"reaction": "SiH3CH3(g) → SiC(s) + 3 H2(g)", "electronic energy, and free energy at 200, 300 and 400 °C with each gas at 1 bar, in eV": {"rev-vdW-DF2": [-0.01, -1.2, -1.38, -1.57], "r²SCAN+rVV10": [0.08, -1.11, -1.29, -1.48], "optB88-vdW": [0.03, -1.17, -1.35, -1.53], "RPBE": [0.6, -0.59, -0.77, -0.96]}, "agreement": "The functionals agree on the sign at 300 °C, where they differ by up to 0.61 eV, or 51% of its mean size."}}, "decomposition_in_the_gas": {"method": "Single points in Gaussian bases in our DFT code, on PBE0-D3(BJ) structures, for the single steps that a search with the learned potential OrbMol-v2 found likeliest. Saddles have transition-state theory's rates, and bonds that break without one a ceiling, from rejoining at every collision. The rates are for 10 Pa of the vapour in 100 Pa of N2, and are forward ones alone, so less is lost where the products rejoin. Surfaces, chains and routes of several steps aren't counted, and can be far faster. Against 5 measured rates of silanes' and aluminium alkyls' eliminations at high pressure, the rates were off by a mean factor of 18.1 in ωB97M-V, 19.8 in PBE0-D3(BJ) and 86.0 in r²SCAN-D4. As free-energy barriers, in ωB97M-V, 8 differences between them of over 0.2 eV (0.68 on average) were 29% off, and 100% had the right sign. So ωB97M-V missed our pass mark (tenfold, with differences under 50% off and 85% right in sign). No transition metal's rate was checked, nor the slowing at low pressure. These rates aren't in the simulation.", "NbI5": {"fastest_at_400_°C": "NbI5 → NbI4 + I", "doubts": ["Some of these results are doubtful; see the notes after them."], "log10 of a ceiling on the calculated channels' forward rate per second at 200, 300 and 400 °C": {"ωB97M-V": [3.8, 4.8, 5.5], "PBE0-D3(BJ)": [0.9, 2.7, 3.9], "r²SCAN-D4": [0.4, 2.3, 3.6], "ωB97M(2)": [0.5, 2.4, 3.6], "CCSD(T)": [1.1, 2.9, 4.0]}, "notes_on_the_results": {"doubts": ["ωB97M-V's energy of NbI5 → NbI4 + I is 37 kJ/mol below CCSD(T)'s 159 (both electronic), so the main value is unsure."]}}, "SiH3CH3": {"fastest_at_400_°C": "SiH3CH3 → SiHCH3 + H2", "doubts": ["This molecule is one of the check's. At 915 °C and high pressure, ωB97M-V's rate for single molecules is 1.8 times too slow."], "log10 of the calculated channels' forward rate per second at 200, 300 and 400 °C": {"ωB97M-V": [-14.1, -9.2, -5.7], "PBE0-D3(BJ)": [-12.9, -8.2, -4.9], "r²SCAN-D4": [-12.6, -7.9, -4.7], "ωB97M(2)": [-15.1, -10.0, -6.4], "CCSD(T)": [-14.6, -9.5, -6.0]}}}}, "simulated_growth": {"about": "Simulated every 25 °C. Growth is the metal's atoms a nm² in the last cycle, and counts from 0.15. It's unlimited, as in chemical vapour deposition, if it's over 30 or if a dose of the precursor by itself still deposits over a quarter as much after 200 to 1,900 s of it, on the shared steps, which lack any traps or routes that this cycle's add. That deposit may then still be changing, by tenfold or more. What one reactant deposits otherwise is named at about that share, and etching is a net loss of the metal. Such rates assume an endless supply of gas. Self-limited growth needn't be saturated, since the cycle may clear the residues that stop a reactant by itself. A window is where growth is self-limited, the metal's share of the deposit is within 9 at.% of the film's, the precursor doesn't go on depositing with its residues, and no foreign solid is named. One is named only if it's favoured at the end of every dose (in unlimited growth, of the precursor's), among the elements and the incomplete set of compounds, nearly all binary, that were calculated. The face also has to hold over one atom a nm² of each of its foreign elements, even if only in whole ligands, so a solid may be favoured within a window too. Of several, the one that gains most for each of its atoms is named, though another may be more stable. Where the cycles swing, and no solid passes that test in all of them, one that passes it in over half of them is named. All four functionals put every checked deposition from a halide, a carbonyl or RuO4 too far uphill, by about half of its enthalpy's mean size, so a lack of growth, or etching, may be false even where they agree.", "doubt": "NbI4 leaves as fast as its vapour pressure in the model allows at 75 to 150 °C in rev-vdW-DF2; 75 to 125 °C in r²SCAN+rVV10; 125 to 200 °C in optB88-vdW. That rate is an upper bound, and the pressure can be several powers of ten off, so any etching, onset or end of growth there is unsure. In rev-vdW-DF2 NbI5's dose is over 10,000 times its vapour pressure at 50 to 75 °C, so it would probably just condense there. The model doesn't let it, so any growth there may be false. At 150 °C in optB88-vdW the cycles don't settle, but swing, and their mean is given. Such swings need the model's uniform layer, and may not be real. In rev-vdW-DF2 at 150 to 400 °C a dose converts or removes nearly all of the main solid in the one layer within reach, so with a deeper reach it might go on. Near or below the simulated amounts of I* and Si*, DFT's layers rebuild the face or react, so their saturation is unsure, and a real face may go on reacting.", "rev-vdW-DF2": {"outcomes": {"50 to 75 °C": "no growth of NbSi2", "100 °C": "no growth of NbSi2, with solid Nb3I8 favoured", "125 °C": "etching, with solid NbC favoured", "150 °C": "etching, with solid C favoured; a dose converts or removes nearly all of the main solid within reach, so the amounts may depend on that assumed depth", "175 to 300 °C": "etching; a dose converts or removes nearly all of the main solid within reach, so the amounts may depend on that assumed depth", "325 to 650 °C": "etching, with solid C favoured; a dose converts or removes nearly all of the main solid within reach, so the amounts may depend on that assumed depth"}, "°C": [100, 150, 200, 250, 300, 350, 400], "Nb in a cycle": [-0.0085, -5.0, -5.0, -5.0, -5.0, -5.0, -5.0], "Si in a cycle": [-0.017, -10, -10, -10, -10, -10, -10], "Nb from the precursor alone": ["etches all within reach", "etches all within reach", "etches all within reach", "etches all within reach", "etches all within reach", "etches all within reach", "etches all within reach"], "at_100_°C_where_the_cycles_give_no_growth": {"left_on_each_nm2": {"SiCH3*": 6.3, "I*": 6.2, "H*": 3.6}}}, "r²SCAN+rVV10": {"outcomes": {"50 °C": "no growth of NbSi2", "75 to 100 °C": "no growth of NbSi2, with solid Nb3I8 favoured", "125 °C": "etching, with solid Nb3I8 favoured", "150 °C": "etching", "175 to 350 °C": "etching; a dose converts or removes nearly all of the main solid within reach, so the amounts may depend on that assumed depth", "375 to 650 °C": "etching, with solid C favoured; a dose converts or removes nearly all of the main solid within reach, so the amounts may depend on that assumed depth"}, "°C": [100, 150, 200, 250, 300, 350, 400], "Nb in a cycle": [-0.13, -2.2, -5.0, -5.0, -5.0, -5.0, -5.0], "Si in a cycle": [-0.26, -4.5, -10, -10, -10, -10, -10], "Nb from the precursor alone": [0, "etches all within reach", "etches all within reach", "etches all within reach", "etches all within reach", "etches all within reach", "etches all within reach"], "at_100_°C_where_the_cycles_give_no_growth": {"left_on_each_nm2": {"H*": 12, "I*": 5.8, "SiCH3*": 2.5, "SiI2CH3*": 1.5}}}, "optB88-vdW": {"outcomes": {"50 to 75 °C": "no growth of NbSi2", "100 °C": "no growth of NbSi2, with solid NbC favoured", "125 to 150 °C": "no growth of NbSi2, with solid C favoured", "175 °C": "etching, with solid C favoured", "200 to 300 °C": "etching; a dose converts or removes nearly all of the main solid within reach, so the amounts may depend on that assumed depth", "325 to 650 °C": "etching, with solid C favoured; a dose converts or removes nearly all of the main solid within reach, so the amounts may depend on that assumed depth"}, "°C": [100, 150, 200, 250, 300, 350, 400], "Nb in a cycle": [0, -0.086, -5.0, -5.0, -5.0, -5.0, -5.0], "Si in a cycle": [0, -0.17, -10, -10, -10, -10, -10], "Nb from the precursor alone": [0, "etches all within reach", "etches all within reach", "etches all within reach", "etches all within reach", "etches all within reach", "etches all within reach"], "where_the_layer_swings_from_cycle_to_cycle_so_that_the_last_ones'_mean_is_given": "150 °C", "at_150_°C_where_the_cycles_give_no_growth": {"left_on_each_nm2": {"SiCH3*": 6.4, "I*": 5.1, "H*": 1.4, "NbI3*": 0.31}}}, "RPBE": {"outcomes": {"50 °C": "no growth of NbSi2", "75 to 100 °C": "no growth of NbSi2, with solid Nb6C5 favoured", "125 to 225 °C": "no growth of NbSi2, with solid C favoured", "250 to 275 °C": "etching, with solid C favoured", "300 to 400 °C": "etching, with solid C favoured; a dose converts or removes nearly all of the main solid within reach, so the amounts may depend on that assumed depth", "425 to 650 °C": "etching; a dose converts or removes nearly all of the main solid within reach, so the amounts may depend on that assumed depth"}, "°C": [100, 150, 200, 250, 300, 350, 400], "Nb in a cycle": [-0.1, -0.1, -0.016, -0.34, -5.0, -5.0, -5.0], "Si in a cycle": [-0.21, -0.2, -0.033, -0.68, -10, -10, -10], "Nb from the precursor alone": ["etches all within reach", "etches all within reach", "etches all within reach", "etches all within reach", "etches all within reach", "etches all within reach", "etches all within reach"], "at_225_°C_where_the_cycles_give_no_growth": {"left_on_each_nm2": {"SiCH3*": 6.4, "I*": 5.2}}}, "rev-vdW-DF2, if every adsorbate crowds every other": {"50 to 75 °C": "no growth of NbSi2", "100 °C": "no growth of NbSi2, with solid Nb3I8 favoured", "125 °C": "no growth of NbSi2, with solid NbI4 favoured", "150 to 175 °C": "no growth of NbSi2, with solid Nb3I8 favoured", "200 to 250 °C": "etching", "275 to 575 °C": "etching; a dose converts or removes nearly all of the main solid within reach, so the amounts may depend on that assumed depth", "600 to 650 °C": "no growth of NbSi2"}, "rev-vdW-DF2, if a metal atom can join or leave the film with one halogen, as at a kink": {"50 to 75 °C": "no growth of NbSi2", "100 °C": "no growth of NbSi2, with solid C favoured", "125 °C": "etching, with solid C favoured", "150 °C": "etching, with solid C favoured; a dose converts or removes nearly all of the main solid within reach, so the amounts may depend on that assumed depth", "175 to 300 °C": "etching; a dose converts or removes nearly all of the main solid within reach, so the amounts may depend on that assumed depth", "325 to 650 °C": "etching, with solid C favoured; a dose converts or removes nearly all of the main solid within reach, so the amounts may depend on that assumed depth"}}, "one_simulated_cycle": {"about": "Cycle 4 of rev-vdW-DF2's simulation at 400 °C, on each nm². Only the largest amounts are given.", "doses": [{"dose": "NbI5", "gases_given_off_less_taken_up": {"NbI4(g)": 940, "NbI5(g)": -930, "I(g)": 810, "SiI4(g)": 21, "SiI2(g)": 4.5, "C2H2(g)": 1.1, "I2(g)": 0.12}, "left_after_its_purge": {"I*": 2.5, "C2*": 2.1}, "change_in_solids": {"NbSi2(s)": -5.0}}, {"dose": "SiH3CH3", "gases_given_off_less_taken_up": {"H2(g)": 41, "SiH3CH3(g)": -17, "C2H2(g)": 6.8, "SiI2(g)": 1.1, "C2H6(g)": 0.37, "C2H4(g)": 0.14, "HI(g)": 0.12}, "left_after_its_purge": {"Si*": 16, "CHC*": 2.3, "C2*": 0.94, "I*": 0.13}, "change_in_solids": {}}]}, "simulated_window_up_to_400_°C": {"rev-vdW-DF2": "none", "r²SCAN+rVV10": "none", "optB88-vdW": "none", "RPBE": "none", "agreement": "No functional has one.", "rev-vdW-DF2, if every adsorbate crowds every other": "none", "rev-vdW-DF2, if a metal atom can join or leave the film with one halogen, as at a kink": "none"}}